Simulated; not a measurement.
{"formula": "Ca3Pd5Ga6", "space_group": "Pmmn", "property": "plasma frequency and Fermi velocity", "method": {"name": "r²SCAN", "program": "The DFT code and BoltzTraP2 26.3.1", "known_error": "In our tests on 28 metals, its plasma frequencies missed the measured ones by 13% in the median and were mostly too high, most of all in the magnets Fe and FeSn, at 1.7 and 2.6 times the measured."}, "notes": ["BoltzTraP2 interpolated the bands from 3476 irreducible k-points. The sums over the Fermi surface are at 300 K, without spin–orbit coupling. The plasma frequency is Drude's, unscreened. All electrons are taken to have one mean free path λ, which isn't calculated. Correlations that make electrons heavier are left out."], "values": {"plasma_frequency_eV": 4.05, "rms_fermi_velocity_1e5_m_per_s": 4.86, "resistivity_times_mean_free_path_1e-16_ohm_m2": 15.9, "lowest_plasma_frequency_eV": 2.86, "highest_plasma_frequency_eV": 5.03, "resistivity_times_mean_free_path_along_best_axis_1e-16_ohm_m2": 10.6, "resistivity_times_mean_free_path_along_worst_axis_1e-16_ohm_m2": 29.6}, "structure": {"origin_choice": 2, "cell": {"a": 4.267, "b": 12.758, "c": 9.385}, "sites": [["Ca", "2a", 0.25, 0.25, 0.2386], ["Ca", "4e", 0.25, 0.5569, 0.2503], ["Pd", "2a", 0.25, 0.25, 0.7042], ["Pd", "4e", 0.25, 0.1348, 0.9639], ["Pd", "4e", 0.25, 0.5885, 0.6311], ["Ga", "2b", 0.25, 0.75, 0.0693], ["Ga", "2b", 0.25, 0.75, 0.4671], ["Ga", "4e", 0.25, 0.0997, 0.5169], ["Ga", "4e", 0.25, 0.5678, 0.9099]], "relaxed_in": "r²SCAN", "starting_structure": "a calculated one from the Alexandria database"}, "ground_state": {"method": "r²SCAN", "program": "dft", "energy_above_hull_meV_per_atom": 24, "magnetic_order": "none"}, "notes_on_the_results": {"notes": ["The plasma frequency is 5.03 eV along a, 3.97 along b and 2.86 along c, with a root mean square of 4.05. On their own k-mesh, these sums have 0.49 states per eV and atom at the Fermi level.", "The resistivity times λ is 10.6 × 10⁻¹⁶ Ω m² along a, 16.5 along b and 29.6 along c, with a harmonic mean of 15.9."]}, "run_times": {"this_property": ["r²SCAN single point with band energies, 18 runs (28 atoms, 108 k-points): from 35 s (bands at 36 k-points) to 8.1 min (bands at 579 k-points) on 16 vCPUs (Intel Xeon), summing to 53 min.", "BoltzTraP2, band interpolation and Boltzmann transport, 5 runs (28 atoms, 15 bands): from 3 s (36 irreducible k-points) to 14 s (1,293 irreducible k-points) on 4 vCPUs (AMD EPYC), summing to 32 s.", "BoltzTraP2, band interpolation and Boltzmann transport (28 atoms, 15 bands, 3,476 irreducible k-points): 40 s on 32 vCPUs (Intel Xeon).", "Together these used 15 vCPU-hours."]}}